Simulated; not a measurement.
{"formula": "C9H10O4", "space_group": "P1", "property": "refractive index and optical absorption", "method": {"name": "r²SCAN+rVV10 by independent particles, moved to HSE06's gap, without excitons, local fields, phonons or spin–orbit coupling", "program": "dft", "known_error": "In our tests on three crystals of molecules or rare-gas atoms the refractive index was 6 to 9% too high, partly because their relaxed cells are denser than the measured ones."}, "notes": ["Local fields, which are strong in a molecule or a molecular ion, would lower the index most along its bonds, and can halve the birefringence, though they hardly changed a carbonate's.", "The onsets rest on HSE06's gap, which is too narrow in such crystals, and leave out excitons, which lower a real edge and so take back much of that error, or reverse it. In our two tests, that gap lay 0.3 and 0.4 eV above the measured edge of absorption.", "Coordinates of k are in the reciprocal axes of the conventional cell.", "The remaining notes are on the crystal's structure and ground state.", "In a crystal of molecules, the gap in r²SCAN+rVV10 was typically 35 to 45% narrower than by G₀W₀ in our tests."], "structure": {"cell": {"a": 4.242, "b": 5.537, "c": 8.645, "alpha": 80.73, "beta": 79.02, "gamma": 84.37}, "sites": [["C", "1a", 0, 0, 0], ["C", "1a", 0.0336, 0.2021, 0.222], ["C", "1a", 0.1836, 0.7964, 0.0626], ["C", "1a", 0.2179, -0.0003, 0.2849], ["C", "1a", 0.2884, 0.7953, 0.2044], ["C", "1a", 0.3471, 0.0117, 0.4285], ["C", "1a", 0.6198, 0.7966, 0.6275], ["C", "1a", 0.7821, 0.547, 0.6664], ["C", "1a", 0.9226, 0.2027, 0.0817], ["H", "1a", 0.2402, 0.641, -0.0022], ["H", "1a", 0.4293, 0.6374, 0.2532], ["H", "1a", 0.4348, 0.8451, 0.7259], ["H", "1a", 0.4767, 0.3076, 0.6497], ["H", "1a", 0.7965, 0.9349, 0.5981], ["H", "1a", 0.7666, 0.1363, 0.8273], ["H", "1a", 0.7746, 0.358, 0.0346], ["H", "1a", 0.9395, 0.4918, 0.5605], ["H", "1a", 0.9313, 0.5573, 0.7547], ["H", "1a", 0.9771, 0.3589, 0.2854], ["O", "1a", 0.3443, 0.1998, 0.487], ["O", "1a", 0.472, 0.7947, 0.4907], ["O", "1a", 0.5579, 0.3647, 0.7353], ["O", "1a", 0.9058, 0.9895, 0.8623]], "relaxed_in": "r²SCAN+rVV10", "starting_structure": "a measured one from the Crystallography Open Database"}, "values": {"refractive_index_at_long_wavelengths": 1.76, "electronic_permittivity": 3.09, "refractive_index_at_589_nm": 1.81, "refractive_index_at_589_nm_by_polarisation": {"at 37° from a": 1.52, "at 24° from b": 1.82, "at 20° from c": 2.05}, "birefringence_at_long_wavelengths": 0.449, "birefringence_at_589_nm": 0.53, "abbe_number": 19, "onset_of_direct_absorption_at_1_per_μm_eV": 4.4, "onset_above_band_gap_eV": 0.38, "onset_of_direct_absorption_at_10_per_μm_eV": 4.4, "direct_absorption_at_589_nm_per_μm": 0, "efficiency_of_an_ideal_solar_cell_0.5_μm_thick_by_direct_absorption_percent": 0.0}, "ground_state": {"method": "r²SCAN+rVV10", "program": "dft", "energy_above_hull_meV_per_atom": 188, "magnetic_order": "none"}, "notes_on_the_results": {"notes": ["Every transition is moved up by 0.78 eV, which makes the least direct gap 4.40 eV, as in HSE06. The band gap in HSE06 is 4.02 eV, and without phonons nothing is absorbed between the two.", "The transition across r²SCAN+rVV10's least direct gap, at a point near k = (0.45, 0.48, 0.28), is allowed: its Kane energy 2|p|²/m is 1.59 eV, as a mean over polarisations.", "Some polarisation reaches 1 per μm at 4.40 eV, and at 5.21 eV all of them do, a spread of 0.81 eV. The first polarisation lies at 21° from c and the last at 33° from a, 78° apart.", "Up to 11 eV, the mean ε₂, smoothed by 0.1 eV, has 6 peaks, of which the lowest in energy and the most prominent are 6.4 at 4.6 eV, 2.7 at 5.4 eV, 3.0 at 6.2 eV and 1.4 at 7.9 eV.", "The remaining notes are on the crystal's structure and ground state.", "Its volume ends 7% smaller than in the measured structure from which it began. The calculation leaves out thermal and zero-point expansion."]}, "run_times": {"this_property": ["HSE06 single point with band energies (23 atoms, 32 k-points, bands at 5 k-points): 16 s on 16 vCPUs (Intel Xeon).", "r²SCAN+rVV10 single point with independent-particle optics (23 atoms, 105 k-points, 87 bands, k·p interpolation between the k-points): 19 s on 16 vCPUs (Intel Xeon).", "r²SCAN+rVV10 single point with independent-particle optics (23 atoms, 105 k-points, 1 k-point for the optics, 34 empty bands): 16 s on 16 vCPUs (Intel Xeon).", "Together these used 14 vCPU-minutes."]}}